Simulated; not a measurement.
{"material": "amorphous B₀.₉P₀.₁O₁.₆ on Si", "family": "amorphous insulators on silicon, germanium and other cubic channels", "design": {"channel": "Si", "host": "B", "guest": "P", "share": 0.1, "nitrogen": 0}, "what": "one cell of amorphous B₀.₉P₀.₁O₁.₆", "formula": "B45O80P5", "method": "Quenched from the melt with the learned potential PET-MAD, which also gave the vibrations, and relaxed with its cell in r²SCAN (our DFT code). The gap with vibrations is from one snapshot, so its difference from the gap at rest is noisy. A gap is at Γ. It passes over one filled level for every 20 anions, and up to as many empty ones that are spread over fewer than ten atoms. The optical permittivity is from r²SCAN in VASP.", "check_against_measurements": {"summary": "This method failed its check, against internal photoemission from one group on 12 channels and photoemission from seven groups on silicon. Between channels, a change in the insulator's conduction edge over the channel's valence edge was 0.68 eV off (root mean square), where 0.5 was allowed and predicting no change gives 0.70. A change of insulator was 0.69 eV off for electrons, against 0.64, and 0.87 for holes, against 0.92. Without silica, both were about twice as far off as predicting no change. Against internal photoemission, the conduction edges of insulators other than silica lay 0.5 eV too low on silicon, on average, and 0.5 eV too high on germanium. Barriers for holes were 0.7 eV too high on average, and Al₂O₃'s and HfO₂'s on silicon 0.9 to 2.3 eV too high. Nine of the alloy channels weren't compared, SiGe among them. The channel's gap, which the barrier for electrons subtracts, is unchecked, as are the density, the permittivity and the bonds.", "properties": {}}, "caveats": ["By our own rule, a cell is partly crystallised if its cations' strongest Bragg peak is over half a perfect crystal's. Glassy ones have 0.15 to 0.4 of it, and some lie between.", "The hybrid's gaps of these glasses can miss those of real films by about 2 eV either way. Silica's is 9.9 eV against a measured 8.9 (Afanas'ev and Stesmans, 2000)."], "quench_ps": 13.8, "partly_crystallised": false, "density_g_cm3": 1.582, "optical_permittivity_zz": 1.867, "gap_ev": {"r2scan": 6.167, "hse06": 7.171, "dielectric_dependent_pbe0": 10.745, "dielectric_dependent_pbe0_with_vibrations": 10.764}, "cations": {"B": {"anions_around": 3.067, "median_bond_angstrom": 1.367}, "P": {"anions_around": 4.0, "median_bond_angstrom": 1.56}}, "largest_force_left_ev_angstrom": 0.939, "structure_from_learned_potential": {"lattice_angstrom": [[12.768, 0.0, 0.0], [0.0, 12.768, 0.0], [0.0, 0.0, 12.768]], "sites_fractional": [["B", 0.6409, 0.9787, 0.7619], ["P", 0.4912, 0.6217, 0.0693], ["B", 0.8965, 0.4543, 0.8826], ["O", 0.9874, 0.6585, 0.3218], ["O", 0.2761, 0.266, 0.8712], ["B", 0.8779, 0.5715, 0.7994], ["B", 0.3166, 0.5326, 0.1513], ["O", 0.6572, 0.4768, 0.2215], ["B", 0.9162, 0.6083, 0.2604], ["O", 0.7872, 0.8035, 0.9106], ["O", 0.0967, 0.2639, 0.4481], ["B", 0.3695, 0.8452, 0.3182], ["O", 0.1087, 0.9587, 0.8917], ["O", 0.251, 0.581, 0.0846], ["B", 0.5761, 0.4516, 0.9744], ["O", 0.8173, 0.1773, 0.0915], ["B", 0.8735, 0.8203, 0.9719], ["O", 0.9439, 0.4818, 0.784], ["O", 0.8323, 0.7995, 0.4456], ["O", 0.7839, 0.3128, 0.7739], ["O", 0.0891, 0.2972, 0.2663], ["O", 0.0813, 0.0472, 0.4269], ["P", 0.819, 0.106, 0.9864], ["B", 0.7679, 0.8512, 0.8172], ["B", 0.7785, 0.3486, 0.671], ["O", 0.9186, 0.9545, 0.3637], ["O", 0.8105, 0.8386, 0.2495], ["B", 0.2989, 0.3708, 0.8612], ["O", 0.5434, 0.3883, 0.7183], ["P", 0.049, 0.9389, 0.4064], ["O", 0.1925, 0.4038, 0.3743], ["O", 0.9057, 0.3184, 0.2446], ["B", 0.3111, 0.0079, 0.7252], ["O", 0.1451, 0.5674, 0.2953], ["O", 0.8493, 0.5501, 0.903], ["O", 0.6172, 0.8494, 0.4987], ["B", 0.4776, 0.0402, 0.4988], ["O", 0.0513, 0.8508, 0.48], ["O", 0.9629, 0.8552, 0.9268], ["O", 0.1824, 0.7744, 0.1888], ["O", 0.7032, 0.0687, 0.7438], ["O", 0.9352, 0.0713, 0.0244], ["B", 0.5982, 0.6501, 0.4046], ["B", 0.4133, 0.8919, 0.6141], ["O", 0.1544, 0.1334, 0.9243], ["O", 0.1069, 0.8603, 0.0472], ["B", 0.6005, 0.5654, 0.2329], ["B", 0.1517, 0.2055, 0.5182], ["B", 0.0121, 0.5621, 0.5486], ["O", 0.8521, 0.6632, 0.1949], ["B", 0.1477, 0.5809, 0.0571], ["B", 0.1274, 0.3206, 0.3637], ["B", 0.1523, 0.4128, 0.9687], ["O", 0.5298, 0.5501, 0.9756], ["O", 0.4182, 0.9582, 0.5295], ["O", 0.5737, 0.0275, 0.4516], ["O", 0.423, 0.5412, 0.1364], ["O", 0.8867, 0.3581, 0.9221], ["O", 0.4692, 0.8008, 0.6077], ["O", 0.1262, 0.3087, 0.9751], ["B", 0.7613, 0.7225, 0.4744], ["O", 0.2644, 0.0222, 0.8191], ["O", 0.0898, 0.8988, 0.2915], ["B", 0.9952, 0.2615, 0.2334], ["B", 0.0697, 0.6014, 0.3643], ["O", 0.4641, 0.8303, 0.3213], ["O", 0.5477, 0.3814, 0.9009], ["O", 0.5426, 0.0203, 0.7344], ["B", 0.5391, 0.7792, 0.5303], ["B", 0.8448, 0.7677, 0.1726], ["O", 0.5578, 0.5907, 0.3271], ["B", 0.9106, 0.0768, 0.6375], ["B", 0.1276, 0.7691, 0.0966], ["O", 0.3643, 0.2822, 0.6273], ["O", 0.4424, 0.7187, 0.0371], ["O", 0.0948, 0.6736, 0.0567], ["O", 0.8434, 0.8654, 0.7421], ["O", 0.7229, 0.9495, 0.3809], ["B", 0.2078, 0.4803, 0.3017], ["O", 0.288, 0.4701, 0.2324], ["B", 0.1864, 0.2344, 0.9221], ["O", 0.8416, 0.6404, 0.732], ["B", 0.1785, 0.8473, 0.2658], ["B", 0.6333, 0.9402, 0.4452], ["O", 0.6671, 0.8837, 0.7955], ["P", 0.8232, 0.8847, 0.3604], ["P", 0.3453, 0.1806, 0.5796], ["O", 0.8555, 0.4063, 0.6269], ["O", 0.0995, 0.4893, 0.024], ["B", 0.9601, 0.4122, 0.6646], ["O", 0.538, 0.6819, 0.4869], ["O", 0.2697, 0.8659, 0.3235], ["B", 0.6, 0.3079, 0.6796], ["B", 0.0589, 0.8924, 0.9566], ["O", 0.687, 0.3301, 0.6202], ["B", 0.9209, 0.1416, 0.108], ["O", 0.7607, 0.6896, 0.5762], ["B", 0.0151, 0.23, 0.6419], ["O", 0.992, 0.1683, 0.1788], ["O", 0.8504, 0.9951, 0.5951], ["O", 0.9264, 0.1762, 0.6087], ["O", 0.9447, 0.0291, 0.7309], ["B", 0.8773, 0.9518, 0.6933], ["O", 0.3854, 0.4065, 0.813], ["O", 0.654, 0.4235, 0.0404], ["B", 0.8359, 0.2846, 0.8609], ["O", 0.8325, 0.1822, 0.8921], ["O", 0.1115, 0.1905, 0.6162], ["O", 0.9337, 0.6336, 0.5655], ["O", 0.0787, 0.5772, 0.4663], ["O", 0.0063, 0.3185, 0.6998], ["B", 0.7061, 0.4447, 0.1303], ["O", 0.5698, 0.2073, 0.703], ["O", 0.7409, 0.0251, 0.9692], ["O", 0.35, 0.9116, 0.6977], ["B", 0.4891, 0.3907, 0.8099], ["O", 0.0272, 0.4766, 0.6078], ["O", 0.8097, 0.4257, 0.1329], ["B", 0.8756, 0.4167, 0.2166], ["O", 0.318, 0.0914, 0.6583], ["O", 0.7026, 0.6777, 0.398], ["O", 0.5877, 0.6314, 0.1464], ["O", 0.914, 0.5011, 0.2695], ["B", 0.6046, 0.1116, 0.7225], ["O", 0.2326, 0.4439, 0.9046], ["O", 0.2543, 0.1773, 0.4964], ["B", 0.1773, 0.0388, 0.8777], ["B", 0.8483, 0.6523, 0.6241], ["O", 0.4431, 0.1408, 0.5124], ["O", 0.8658, 0.8062, 0.0781]]}, "structure_after_r2scan": {"lattice_angstrom": [[13.541, -0.335, 0.569], [-0.335, 13.366, 0.363], [0.569, 0.363, 11.182]], "sites_fractional": [["B", 0.7629, 0.9675, 0.6749], ["P", 0.5252, 0.6439, 0.9957], ["B", 0.9033, 0.4086, 0.9151], ["O", 0.9942, 0.6205, 0.2597], ["O", 0.2861, 0.2839, 0.8857], ["B", 0.8885, 0.5245, 0.8197], ["B", 0.3356, 0.5656, 0.0783], ["O", 0.6305, 0.532, 0.2431], ["B", 0.8952, 0.5977, 0.2799], ["O", 0.8216, 0.7792, 0.8973], ["O", 0.1168, 0.2659, 0.4445], ["B", 0.2881, 0.8466, 0.3525], ["O", 0.0619, 0.0305, 0.9064], ["O", 0.2787, 0.6333, 0.0269], ["B", 0.6098, 0.4711, 0.9508], ["O", 0.8192, 0.1548, 0.1754], ["B", 0.8831, 0.8168, 0.9739], ["O", 0.9413, 0.4366, 0.7932], ["O", 0.7685, 0.8079, 0.4697], ["O", 0.7948, 0.2597, 0.8191], ["O", 0.0298, 0.3639, 0.3164], ["O", 0.0386, 0.0214, 0.3917], ["P", 0.846, 0.0777, 0.0725], ["B", 0.8257, 0.823, 0.7813], ["B", 0.7825, 0.2979, 0.705], ["O", 0.8785, 0.9365, 0.3451], ["O", 0.762, 0.827, 0.2445], ["B", 0.3391, 0.3745, 0.8784], ["O", 0.531, 0.2693, 0.7677], ["P", 0.9888, 0.9234, 0.3877], ["O", 0.2033, 0.3933, 0.3103], ["O", 0.8568, 0.3268, 0.3093], ["B", 0.3013, 0.0556, 0.7543], ["O", 0.1485, 0.5505, 0.2281], ["O", 0.8677, 0.5012, 0.9433], ["O", 0.5663, 0.8754, 0.4824], ["B", 0.4772, 0.0806, 0.494], ["O", 0.9712, 0.8519, 0.5018], ["O", 0.9525, 0.8911, 0.9335], ["O", 0.1623, 0.7849, 0.169], ["O", 0.7398, 0.0573, 0.7364], ["O", 0.9548, 0.0783, 0.1229], ["B", 0.5576, 0.6845, 0.4241], ["B", 0.3898, 0.9387, 0.6286], ["O", 0.1279, 0.193, 0.9052], ["O", 0.1109, 0.8851, 0.011], ["B", 0.5845, 0.618, 0.2199], ["B", 0.1715, 0.2162, 0.5224], ["B", 0.0019, 0.5292, 0.5198], ["O", 0.8293, 0.6712, 0.2667], ["B", 0.1848, 0.627, 0.9918], ["B", 0.119, 0.3412, 0.358], ["B", 0.1887, 0.4567, 0.9209], ["O", 0.582, 0.5656, 0.9175], ["O", 0.4064, 0.0079, 0.5332], ["O", 0.57, 0.0602, 0.4509], ["O", 0.4372, 0.5737, 0.0629], ["O", 0.8925, 0.317, 0.9692], ["O", 0.418, 0.8435, 0.6194], ["O", 0.1349, 0.3668, 0.9231], ["B", 0.7294, 0.7094, 0.505], ["O", 0.2328, 0.0579, 0.8498], ["O", 0.032, 0.8551, 0.2868], ["B", 0.9516, 0.2993, 0.3025], ["B", 0.0704, 0.5716, 0.3067], ["O", 0.3766, 0.8481, 0.3544], ["O", 0.6103, 0.398, 0.8696], ["O", 0.6728, 0.9845, 0.5932], ["B", 0.4874, 0.8151, 0.5326], ["B", 0.8269, 0.7562, 0.195], ["O", 0.5373, 0.6651, 0.3105], ["B", 0.9469, 0.0339, 0.6423], ["B", 0.1332, 0.793, 0.0535], ["O", 0.3724, 0.3218, 0.6085], ["O", 0.5024, 0.7331, 0.927], ["O", 0.1314, 0.7113, 0.9875], ["O", 0.9089, 0.8111, 0.7044], ["O", 0.7022, 0.9648, 0.3734], ["B", 0.2154, 0.4771, 0.2337], ["O", 0.2994, 0.4868, 0.1566], ["B", 0.1843, 0.2799, 0.9027], ["O", 0.8568, 0.5933, 0.7467], ["B", 0.1292, 0.8297, 0.2673], ["B", 0.6157, 0.969, 0.4671], ["O", 0.7504, 0.8777, 0.7486], ["P", 0.7734, 0.8823, 0.3589], ["P", 0.3583, 0.2184, 0.5766], ["O", 0.855, 0.3545, 0.6373], ["O", 0.1422, 0.541, 0.952], ["B", 0.9538, 0.3738, 0.6651], ["O", 0.4861, 0.7172, 0.5033], ["O", 0.1908, 0.8478, 0.3562], ["B", 0.6074, 0.2284, 0.704], ["B", 0.0432, 0.9334, 0.9492], ["O", 0.6932, 0.2822, 0.6624], ["B", 0.9188, 0.1495, 0.2006], ["O", 0.7749, 0.6603, 0.591], ["B", 0.0265, 0.202, 0.6623], ["O", 0.9723, 0.2045, 0.2689], ["O", 0.8628, 0.9782, 0.6082], ["O", 0.9491, 0.1326, 0.6584], ["O", 0.015, 0.9643, 0.6535], ["B", 0.9481, 0.8854, 0.6206], ["O", 0.4385, 0.387, 0.8744], ["O", 0.6417, 0.4469, 0.0587], ["B", 0.8488, 0.2398, 0.9103], ["O", 0.8558, 0.1418, 0.9508], ["O", 0.1231, 0.1775, 0.6282], ["O", 0.9306, 0.5978, 0.5404], ["O", 0.0741, 0.5515, 0.4257], ["O", 0.0088, 0.2929, 0.702], ["B", 0.6745, 0.4682, 0.1655], ["O", 0.5913, 0.1313, 0.6743], ["O", 0.7901, 0.9828, 0.0709], ["O", 0.3384, 0.9648, 0.7319], ["B", 0.5266, 0.3509, 0.8341], ["O", 0.0099, 0.443, 0.5833], ["O", 0.7517, 0.4157, 0.1992], ["B", 0.8216, 0.4176, 0.2778], ["O", 0.3329, 0.143, 0.6882], ["O", 0.6512, 0.6697, 0.4579], ["O", 0.5895, 0.6617, 0.104], ["O", 0.8619, 0.5029, 0.3186], ["B", 0.6635, 0.0647, 0.6677], ["O", 0.2889, 0.4615, 0.8904], ["O", 0.2705, 0.202, 0.4943], ["B", 0.1443, 0.0944, 0.8865], ["B", 0.8566, 0.6168, 0.6241], ["O", 0.451, 0.18, 0.4989], ["O", 0.8796, 0.7737, 0.0896]]}, "run_times": ["r²SCAN and HSE06 on the channel's crystal in our DFT code (8 atoms): 26 s on 16 vCPUs (Intel Xeon).", "melt, quench and vibrations of the glass with PET-MAD, 6 runs (130 atoms): 2,866 to 3,003 s each on 4 vCPUs (AMD EPYC).", "r²SCAN relaxation of the glass in our DFT code, with no result: 2,467 s on 16 vCPUs (Intel Xeon).", "r²SCAN relaxation of the glass in our DFT code, 5 runs (130 atoms): 525 to 730 s each on 16 vCPUs (AMD EPYC, Intel Xeon).", "levels of the glass in our DFT code, once with HSE06 and twice with dielectric-dependent PBE0, 5 runs (130 atoms): 299 to 601 s each on 16 vCPUs (AMD EPYC, Intel Xeon).", "melt and quench of the insulator on the channel with PET-MAD, 10 runs (244 atoms): 558 to 1,752 s each on 16 vCPUs (AMD EPYC, Intel Xeon).", "r²SCAN relaxation of the stack in our DFT code, 10 runs (244 atoms): 106 to 374 s each on 16 vCPUs (AMD EPYC, Intel Xeon)."]}